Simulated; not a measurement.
{"formula": "Cu2Te2O5Cl2", "space_group": "P-4", "property": "magnetic ground state among collinear orders", "method": {"name": "r²SCAN", "program": "dft", "known_error": "On insulators without a U in our tests, it told rightly whether a magnet has a net moment or is an antiferromagnet in 124 of 135, missed measured ordered moments by 0.4 μB on average, and gave an order to 9 of 22 that really have none. Its competing phases and elements may have used one too. Put on one zero, their energies agreed within 0.13 meV per atom in nine of ten, but about one magnetic run in fifty ended in another state."}, "notes": ["The moments are spins alone, and a site's is that within a sphere whose radius is about 0.4 of its atom's shortest bond.", "A label such as O2 counts that element's sites, in the structure's order.", "The values with spin–orbit coupling rest on a further run, with no atom moved and the spins started along c. All the others leave it out."], "caution": "Some of these results are doubtful; see the notes after them.", "values": {"magnetic_order": "antiferromagnetic", "kind_of_order_is_decided_in_this_method": true, "net_moment_μB_per_formula_unit": 0.0, "site_moments_μB": {"Cu": [0.64, -0.64], "Cl": [0.08, -0.08], "O2": [0.08, -0.08]}, "with_spin_orbit": {"sizes_of_spin_moments_μB": {"Cu": 0.64}}, "without_it_on_the_same_k_points": {"sizes_of_spin_moments_μB": {"Cu": 0.64}}, "list_of_orders": [{"order": "the ground state's order (spins opposed in all of the Cu–Cu pairs at 3.19 Å, all at 4.23 Å and none at 5.05 Å)", "energy_meV_per_magnetic_atom": -4.6}, {"order": "spins opposed in half of the Cu–Cu pairs at 3.19 Å, all at 4.23 Å and half at 5.05 Å", "energy_meV_per_magnetic_atom": -4.4}, {"order": "spins opposed in all of the Cu–Cu pairs at 3.19 Å, none at 4.23 Å and none at 5.05 Å", "energy_meV_per_magnetic_atom": -3.8}, {"order": "spins opposed in half of the Cu–Cu pairs at 3.19 Å, none at 4.23 Å and half at 5.05 Å", "energy_meV_per_magnetic_atom": -3.5}, {"order": "parallel spins", "energy_meV_per_magnetic_atom": 0}]}, "structure": {"cell": {"a": 7.695, "c": 6.322}, "sites": [["Cu", "4h", 0.0419, 0.2286, 0.1543], ["Te", "4h", 0.1454, 0.3256, 0.6391], ["Cl", "4h", 0.2698, 0.4044, 0.1845], ["O", "2g", 0, 0.5, 0.7733], ["O", "4h", 0.0302, 0.7331, 0.4442], ["O", "4h", 0.0799, 0.1678, 0.8579]], "relaxed_in": "r²SCAN", "starting_structure": "a measured one from the Crystallography Open Database"}, "ground_state": {"method": "r²SCAN", "program": "dft", "energy_above_hull_meV_per_atom": 0}, "notes_on_the_results": {"notes": ["By their coarse meshes of k-points, the list's energies can be several meV off.", "Spins are opposed in all of the Cu–Cu pairs at 3.19 Å and in none at 3.58 Å.", "This is the lowest state found from 14 collinear starts. The list's distances and energies, per Cu, are from rougher runs with fewer k-points, on the structure relaxed from parallel spins. With the full k-points, and relaxed only where that promised a gain, this state lies 4.6 meV per Cu below parallel spins. Relaxing this order promised next to no gain, so its structure is the one to which the parallel start relaxed. The list leaves out further states, from −3.1 up.", "Without a U, the gap in r²SCAN of a compound with moments on an open d shell can be several times too narrow."]}}